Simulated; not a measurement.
{"formula": "Ge4SeS3", "space_group": "P-1", "property": "point defect", "of": {"defect": "S on Se's site"}, "method": {"name": "r²SCAN+rVV10 supercell at one k-point, searched from several starting structures in PBEsol, corrected for its size, and set against HSE06's band edges, with the energies of the states that are stable or nearly so from a larger supercell of 144 atoms", "program": "VASP 6.6.1, with our DFT code for the band edges and the permittivity, and pydefect 0.10.1 for the correction", "known_error": "This sort of defect wasn't checked systematically, but donors' levels deeper than 0.1 eV were 0.4 eV from measured ones on average, and anion vacancies' 0.6 eV; formation energies were 0.5 eV off for Schottky and Frenkel pairs, nearly all in halides, and a like calculation of neutral oxygen vacancies was 0.8 eV off; those tests had no larger supercell."}, "notes": ["Charges from +2 to −2 were calculated, in a supercell of 64 atoms whose images lie 11.5 Å apart. There, at one mean-value k-point, away from Γ, VASP relaxed 28 defect structures with PBEsol, and then, with r²SCAN+rVV10, the best at each charge that the defect held. A relaxation stops, often at its first step in the second functional, once it is predicted to gain under 4 meV more in the first or 8 meV in the second, and that gain is counted. One that runs out of steps may have up to 50 meV left. The size correction (after Kumagai and Oba) uses a static permittivity of 17 to 21 by axis.", "An electron that might trap itself beside it wasn't sought. Only the nearest neighbours are listed, so longer bonds may be left out.", "The remaining notes are on the crystal's structure and ground state.", "The gap in r²SCAN+rVV10 is typically 20 to 30% too narrow, by our tests."], "caution": "Some of these results are doubtful; see the notes after them.", "values": {"host_band_gap_eV": 1.63, "stable_charges": [0], "transition_levels": [], "formation_energy_with_fermi_level_at_valence_band_top_eV": {"0": -0.04}, "formation_energy_with_fermi_level_in_mid_gap_eV": -0.04, "growth_for_these_energies": {"favours_the_defect": "most", "chemical_potentials_from_elements_at_0_K_eV": {"S": -0.6, "Se": -0.48}, "in_equilibrium_with": ["the phases into which the crystal would decompose, in its place", "elemental Ge", "solid GeS₂ from the Materials Project"]}}, "structure": {"cell": {"a": 5.772, "b": 5.772, "c": 11.264, "alpha": 101.97, "beta": 101.65, "gamma": 101.43}, "sites": [["Ge", "2i", 0.114, 0.2517, 0.117], ["Ge", "2i", 0.2436, 0.624, 0.6295], ["Ge", "2i", 0.2426, 0.8628, 0.3712], ["Ge", "2i", 0.3783, 0.2492, 0.8776], ["Se", "2i", 0.2989, 0.2984, 0.3498], ["S", "2i", 0.194, 0.2135, 0.6569], ["S", "2i", 0.2077, 0.6945, 0.1495], ["S", "2i", 0.2967, 0.8087, 0.8512]], "relaxed_in": "r²SCAN+rVV10", "starting_structure": "an ordered model of a disordered alloy, made by putting other elements into a structure from the Materials Project or the Crystallography Open Database and relaxing it with the learned potential PET-OMat"}, "ground_state": {"method": "r²SCAN+rVV10", "program": "our DFT code", "energy_above_hull_meV_per_atom": 27, "magnetic_order": "none"}, "notes_on_the_results": {"notes": ["Aligned by the mean electrostatic potential, HSE06's valence-band top lies 0.18 eV below r²SCAN+rVV10's, and its conduction-band bottom 0.22 eV above r²SCAN+rVV10's, whose gap is 1.24 eV with the supercell's settings. Unless it is said below, a deep level stays put while those edges move, so its depth changes by that edge's shift.", "With r²SCAN+rVV10, VASP also relaxed the states that are stable or nearly so in a larger supercell, of 144 atoms whose images lie 15.3 Å apart, and corrected them likewise. That changed their energies by −0.01 eV at 0. The results include those changes, while the structures and any other state's energy are the first cell's. Counting from the valence-band top, the first cell alone gave no level in the gap.", "The defect is neutral at every Fermi level, with no level in the gap.", "At a charge of 0, it has 3 Ge at 2.43 Å, where Se had 3 Ge at 2.55 Å.", "These energies put the crystal 27 meV per atom above its competing phases of other formulas, which is within the functional's error, so it is taken as level with them, which narrows the chemical potentials' range or fixes them.", "With the Fermi level at the valence-band top, the formation energy is 1.30 eV at a charge of +2. By these runs that charge is never stable, and in a larger cell the defect may not keep it.", "When neutral it costs about nothing, so it mixes freely with the host."]}, "run_times": {"this_property": ["Our DFT code, r²SCAN single point, 2 runs (16 atoms): 17 s (32 k-points) and 72 s (120 k-points) on 4 vCPUs (Intel Xeon).", "Our DFT code, r²SCAN single point with band energies (16 atoms, 32 k-points, bands at 139 k-points): 3 s on one H100 GPU.", "Our DFT code, r²SCAN single point with band energies, 3 runs (16 atoms): from 23 s (32 k-points, bands at 15 k-points) to 30 s (64 k-points, bands at 4 k-points) on 4 vCPUs (Intel Xeon), summing to 81 s.", "Our DFT code, HSE06 single point with band energies (16 atoms, 60 k-points, bands at 6 k-points): 4.5 min on 32 vCPUs (AMD EPYC).", "Our DFT code, r²SCAN DFPT Γ-point phonons, permittivity and Born charges with their ground state (16 atoms, 84 k-points, further k-points of its own for the field's response): 2.9 min on 16 vCPUs (AMD EPYC).", "pydefect, finite-size charge corrections, 28 runs: 2 to 3 s each on 4 vCPUs, summing to 57 s.", "Its runs, timed or not, include those on the perfect crystal, and any on an element, but not those behind its hull of competing phases."]}}